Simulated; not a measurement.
{"step": "Ti(CH3CH(CH3)O)* → Ti(CH3C(CH3)O)* + H*", "face": "C54-TiSi₂(111)", "about": "Part of a network of reactions for the thermal atomic layer deposition of TiSi2 on itself. The slab was cut from the crystal at rev-vdW-DF2's lattice (a = 4.805, b = 8.267, c = 8.541 Å), and is 6.9 Å thick, with its lowest 42% of atoms held and Si outermost. In rev-vdW-DF2 it had the lowest surface energy of 26 endings of 9 low-index faces that aren't polar, each in its smallest cell, at chemical potentials midway between those of the film's equilibria with its two neighbouring solids. In rev-vdW-DF2's tests of this slab with Cl, CO and an adatom, a finer k-mesh than the energies' moved an energy of adsorption by up to 0.01 eV (1.1%), a wider cell (where the site was the same) by 0.006 eV (0.5%), and more held layers by 0.04 eV (3.5%), where the percentages are of those energies' mean size. The film is taken to be this form of the crystal, though it may grow in another, or be amorphous.", "method": "Plane-wave PAW DFT in our DFT code. rev-vdW-DF2 made the structures and vibrations, from starts that learned potentials proposed, and r²SCAN+rVV10, optB88-vdW and RPBE are single points on those structures. optB88-vdW is close kin to rev-vdW-DF2, so their agreement shows little, and RPBE has no dispersion, so it binds large fragments too weakly. A star marks what is adsorbed. Each fragment is alone in its cell on a clean face, where a film that grows is crowded and rough. Energies are electronic, with no zero-point energy unless they say so. The slab is Ti24Si48, with its lowest 30 atoms held, in a cell of 1.36 nm² by 25 Å, with a dipole correction. Its k-mesh is 2×2 shifted for structures and 3×3 for energies, which are extrapolated from a Gaussian smearing of 0.2 eV. Each energy had a search for lower electronic states. rev-vdW-DF2's also tested for a magnet, and the other methods have spin only where it found one. Wavenumbers are with the slab held still, so by the reduced mass the stretch of a bond to one of its atoms is too low, by up to about half where that atom is much the lighter. Reactants and products are each at their lowest found, and apart, from runs that aren't among those timed here. Atoms count as bonded within 1.22 times the sum of their covalent radii plus 0.1 Å, and hollows of different stacking aren't told apart.", "search": "The learned potential PET-MAD began 18 scans and 40 guesses with the bonds half made, and refined the lowest, which it also tried at 24 other places. Another learned potential climbed from 32 copies of the lowest tops. DFT tried 4 of the lowest paths, and a lower one may exist. Moves between sites and conformers are taken to be faster than the step. One calculator jumped between all these structures, which is the likely cause of any warning on its trajectory's energy.", "known_errors": ["Against 15 barriers of small molecules on Ru, Rh, Ir and NiAl, derived from measurements (three are those of functionals that match molecular beams, one of them RPBE), the mean absolute error was 0.41 eV (46% of the mean size) in rev-vdW-DF2, 0.50 (55%) in r²SCAN+rVV10, 0.35 (39%) in optB88-vdW and 0.16 (18%) in RPBE. On average rev-vdW-DF2 put the 7 from the gas 0.56 eV (77%) too low, the 5 splittings on the surface 0.29 eV (31%) too low and the 3 recombinations 0.28 eV (22%) too high. In rev-vdW-DF2, 29 differences between them of over 0.2 eV (0.87 on average) were 58% off, and 86% had the right sign. So rev-vdW-DF2 missed our pass mark (0.2 eV and 25%, with differences under 50% off and 85% right in sign). RPBE met it. Trends between faces are barely tested. No measured case had a halogen, a precursor or a large ligand, or was on Mo or a silicide.", "In all 26 whole reactions that were checked against tabulated enthalpies (of metal halides, carbonyls and RuO₄), all four methods put the way from the gaseous precursor to the film too far uphill, by a mean 1.6 to 1.9 eV a molecule (47% to 57% of the mean size). Their spread doesn't show this error, and how it's shared among the steps is unknown.", "A random 162 steps were searched again on PET-MAD alone, about three times as hard and from another seed. In rev-vdW-DF2 its top was over 0.1 eV lower (about 14% of a typical barrier) in 24, and that much higher in 11. Only 10 of the lower ones were converged saddles that lead to the products, and those were at most 0.5 eV lower.", "As a test of the program alone, VASP made r²SCAN+rVV10 single points on the same structures for 1099 steps of smaller fragments without spin. Its barriers differed from our DFT code's by a mean 0.004 eV (0.6% of their mean size), and by at most 0.03."], "outcome": "The top is a saddle that was converged on DFT's forces, with a negative curvature along its mode. DFT relaxations from its two sides gave the structures before and after it. Those could stop at 0.05 eV/Å, so either may be a shelf and no true minimum. The saddle's mode hardly changes the reacting C–H distance, so it's mainly another motion, such as a turn, a slide or an approach to the slab.", "top_above_the_reactants_eV": {"rev-vdW-DF2": 1.13, "r²SCAN+rVV10": 1.17, "optB88-vdW": 1.18, "RPBE": 1.38, "range": "0.25 eV, 21% of their mean size (0.05 eV without RPBE)"}, "reaction_energy_eV": {"rev-vdW-DF2": 0.56, "r²SCAN+rVV10": 0.57, "optB88-vdW": 0.61, "RPBE": 0.86, "range": "0.30 eV, 46% of their mean size (0.05 eV without RPBE)", "signs": "agree"}, "rates": {"about": "By transition-state theory, at kT/h over the highest in free energy of the top and the two sides, with no tunnelling, diffusion or count of equivalent paths. Where two fragments meet, a constant is per site, and is to be multiplied by both coverages. The adsorbate's atoms vibrate harmonically on a rigid slab, with imaginary modes and those under 50 cm⁻¹ raised to that, which understates the entropy of what is loosely bound.", "°C": [200, 300, 400], "forward": {"rev-vdW-DF2_zero_point_change_to_the_top_eV": -0.21, "rev-vdW-DF2_prefactor_over_the_top_at_300_°C_per_s": "4.8e+12", "log10_rate_constant_per_s": {"rev-vdW-DF2": [2.8, 4.6, 5.8], "r²SCAN+rVV10": [2.3, 4.2, 5.5], "optB88-vdW": [2.2, 4.1, 5.4], "RPBE": [0.1, 2.4, 4.0], "range": [2.7, 2.2, 1.8], "range_without_RPBE": [0.6, 0.5, 0.4]}}, "backward": {"rev-vdW-DF2_zero_point_change_to_the_top_eV": -0.06, "rev-vdW-DF2_prefactor_over_the_top_at_300_°C_per_s": "2.9e+13", "log10_rate_constant_per_s": {"rev-vdW-DF2": [8.0, 9.0, 9.7], "r²SCAN+rVV10": [7.7, 8.7, 9.5], "optB88-vdW": [8.0, 9.0, 9.7], "RPBE": [8.5, 9.4, 10.1], "range": [0.8, 0.7, 0.6], "range_without_RPBE": [0.3, 0.3, 0.2]}}}, "in_rev-vdW-DF2": {"apart": {"Ti(CH3CH(CH3)O)*": "Ti to 4 Si and 2 Ti", "Ti(CH3C(CH3)O)*": "Ti to 4 Si and 2 Ti; C to 1 Si", "H*": "H to 1 Si and 1 Ti"}, "along_the_path": {"before": {"eV_against_the_top_on_the_structures_mesh": -1.12, "parting_C6–H7_Å": 1.11, "bonded": "Ti to 4 Si and 2 Ti"}, "top": {"eV_against_the_top_on_the_structures_mesh": 0.0, "parting_C6–H7_Å": 2.36, "bonded": "Ti to 4 Si and 1 Ti; H to 1 Si and 1 Ti"}, "after": {"eV_against_the_top_on_the_structures_mesh": -0.06, "parting_C6–H7_Å": 2.13, "bonded": "Ti to 4 Si and 1 Ti; H to 1 Si and 1 Ti"}}, "at_the_top": {"bonds_to_the_slab_Å": {"Ti1–Si(s)": [2.6, 2.66, 2.71, 2.74], "Ti1–Ti(s)": [2.68], "H7–Si(s)": [1.81], "H7–Ti(s)": [2.04]}, "own_bonds_Å": {"Ti1–C6": 2.66, "C2–C6": 1.49, "Ti1–H7": 1.99, "C6–C8": 1.5, "Ti1–O12": 1.94, "C6–O12": 1.29}, "bader_charge_e": 0.53, "bader_charges_e": {"Ti1": 1.27, "C2": 0.01, "C6": 0.7, "C8": 0.01, "O12": -1.15}, "work_function_eV": {"clean": 4.68, "with_it": 3.97}, "d_band_centre_of_the_bonded_atoms_when_clean_eV": 1.08, "largest_move_of_a_slab_atom_Å": 0.22, "wavenumbers_cm-1": "135i 44 47 78 88 145 169 182 216 232 330 380 492 532 625 769 884 920 931 936 1013 1031 1225 1330 1341 1365 1403 1410 1422 1443 2908 2915 2959 2968 3037 3043", "structure_Å": "Ti1 0.00 0.00 0.73; C2 -2.52 0.00 3.26; H3 -3.40 -0.38 2.71; H4 -2.38 1.07 3.03; H5 -2.73 -0.12 4.33; C6 -1.30 -0.79 2.91; H7 -1.68 -1.06 0.59; C8 -1.30 -2.27 3.15; H9 -1.12 -2.84 2.22; H10 -2.25 -2.61 3.58; H11 -0.47 -2.52 3.84; O12 -0.19 -0.19 2.65; Ti(s) 0.02 0.09 -1.94; Si(s) -0.97 -2.12 -0.70; Si(s) 1.74 1.63 -0.46; Si(s) 1.32 -2.26 0.05; Si(s) -1.84 1.68 0.01; Ti(s) -2.91 -0.59 -0.96"}}, "run_times": ["a search for a fragment's poses with the learned potential PET-MAD (84 atoms): 510 s on 16 vCPUs (AMD EPYC).", "a search for a step's saddles with the learned potential PET-MAD (84 atoms): 1,583 s on 16 vCPUs (Intel Xeon).", "rev-vdW-DF2 search for a saddle and its ends in our DFT code, with the learned potential PET-MAD choosing the steps, 2 runs (84 atoms): 788 to 1,415 s each on 16 vCPUs (AMD EPYC, Intel Xeon).", "rev-vdW-DF2 relaxation of a slab in our DFT code (72 atoms): 25 s on 16 vCPUs (AMD EPYC).", "rev-vdW-DF2 single point on a slab in our DFT code, with a search for lower electronic states, 3 runs (72 to 84 atoms): 14 to 1,041 s each on 16 vCPUs (AMD EPYC, Intel Xeon).", "r²SCAN+rVV10 single point on a slab in our DFT code, with a search for lower electronic states, 2 runs (72 to 84 atoms): 85 to 201 s each on 16 vCPUs (AMD EPYC, Intel Xeon).", "optB88-vdW single point on a slab in our DFT code, with a search for lower electronic states, 2 runs (72 to 84 atoms): 27 to 44 s each on 16 vCPUs (AMD EPYC).", "RPBE single point on a slab in our DFT code, with a search for lower electronic states, 2 runs (72 to 84 atoms): 19 to 72 s each on 16 vCPUs (AMD EPYC, Intel Xeon).", "searches for saddles and their ends with a learned potential, and not DFT (84 atoms): 11 s on one shared H100.", "rev-vdW-DF2 force constants of an adsorbate by finite differences in our DFT code, 2 runs (84 atoms): 529 to 1,413 s each on 16 vCPUs (AMD EPYC, Intel Xeon)."]}